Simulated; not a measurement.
{"formula": "KMgRhF6", "space_group": "Imma", "property": "spin–orbit splittings at the band edges", "method": {"name": "r²SCAN with spin–orbit coupling", "program": "dft", "known_error": "In our tests on 11 semiconductors with no atom heavier than tellurium, r²SCAN's split-off energies were typically 5% under the measured ones (in Carrier and Wei, arXiv:cond-mat/0403409), while its gaps are usually too narrow, and its spin splittings have had only one test against measurement (Sakano et al., arXiv:1205.3005)."}, "notes": ["The bands, and so the gap, were made self-consistent with spin–orbit coupling, with no atom moved.", "The crystal has an inversion, which with time reversal keeps every level twofold, so no band's spins are split.", "Coordinates of k are in the reciprocal axes of the conventional cell.", "The remaining notes are on the crystal's structure and ground state.", "In our tests on compounds of Rh, Ir, Pd, Pt or Au with oxygen or a halogen, the gap in r²SCAN was typically 30 to 50% narrower than HSE06's, which may itself be too wide."], "caution": "Some of these results are doubtful; see the notes after them.", "values": {"r²SCAN_gap_without_the_coupling_eV": 1.89, "r²SCAN_gap_with_the_coupling_eV": 1.86, "valence_top_at": "zone-boundary point k = (0, 0, 1)", "conduction_bottom_at": "Γ", "valence_spin_splitting_meV": 0, "valence_spin_splitting_coefficient_α_eV_Å": 0, "conduction_spin_splitting_meV": 0, "conduction_spin_splitting_coefficient_α_eV_Å": 0}, "structure": {"cell": {"a": 7.186, "b": 7.187, "c": 10.414}, "sites": [["K", "4e", 0, 0.25, 0.5722], ["Mg", "4c", 0.25, 0.25, 0.25], ["Rh", "4a", 0, 0, 0], ["F", "4e", 0, 0.25, 0.3105], ["F", "4e", 0, 0.25, 0.9189], ["F", "16j", 0.2074, 0.0524, 0.1189]], "relaxed_in": "r²SCAN", "starting_structure": "a calculated one from the Alexandria database"}, "ground_state": {"method": "r²SCAN", "program": "dft", "energy_above_hull_meV_per_atom": 16, "magnetic_order": "none"}, "notes_on_the_results": {"notes": ["Without the coupling, the valence edge at the zone-boundary point k = (0, 0, 1) has three levels within 248 meV. With it, the second pair of levels there lies 251 meV lower than the first, and the third 315 meV lower. The closest fit to one threefold level has a split-off energy of 161 meV, with the reverse of the coupling's sign in p orbitals. That doesn't count as a value, since unrelated levels can fit an energy so far under their spread by chance.", "Without the coupling, the conduction edge isn't a threefold level that lies clear of the other bands, so it gets no split-off energy."]}, "run_times": {"this_property": ["r²SCAN+SOC single point with band energies (18 atoms, 48 k-points, with a search for the band edges over many further k-points): 44 s on 16 vCPUs (Intel Xeon)."]}}